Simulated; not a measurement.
{"formula": "Cu3SbS4", "space_group": "I-42m", "property": "phonon-limited electrical resistivity", "method": {"name": "Harmonic phonons and their coupling to the electrons by linear response in PBEsol, with spin–orbit coupling, and then the Boltzmann equation, whose result our own script scales to the converged plasma energy", "program": "dft", "known_error": "In our tests on 16 heavy metals it gave 0.6 to 1.3 times the measured resistivities, and typically 0.85 times."}, "notes": ["The mesh of phonons stands for a supercell 15 Å wide. The electrons' smearing of 0.4 eV, with which the phonons were calculated, can hide a weak charge-density wave. For the sums over the Fermi surface, the phonons and their coupling were interpolated onto a much denser mesh.", "The resistivity that is given without an axis is the inverse of the conductivity's mean over directions, the mean free path is a mean too, and the plasma energy a root mean square.", "In our tests on 19 superconductors, which were without spin–orbit coupling, λ in PBEsol missed the value inferred from experiment by a factor of 1.4 on average.", "It's in PBEsol since the DFT code's linear response in r²SCAN doesn't take spin–orbit coupling.", "The remaining notes are on the crystal's structure and ground state.", "r²SCAN puts Cu's and Ag's filled d levels too high, so such a compound's gap is typically 0.6 to 1.1 eV too narrow, and can close."], "caution": "Some of these results are doubtful; see the notes after them.", "structure": {"cell": {"a": 5.373, "c": 10.735}, "sites": [["Cu", "2a", 0, 0, 0], ["Cu", "4d", 0, 0.5, 0.25], ["Sb", "2b", 0, 0, 0.5], ["S", "8i", 0.2383, 0.2383, 0.1317]], "relaxed_in": "r²SCAN", "starting_structure": "a measured one from the Crystallography Open Database"}, "values": {"resistivity_300K_microohm_cm": 82, "resistivity_by_axis_300K_microohm_cm": {"a": 72, "c": 110}, "resistivity_rise_300K_percent_per_K": 0.37, "resistivity_77K_microohm_cm": 13, "resistivity_of_8nm_wire_along_best_of_three_axes_300K_microohm_cm": null, "current_weighted_mean_free_path_300K_nm": 6.7, "drude_lifetime_300K_fs": 18, "electronic_thermal_conductivity_by_wiedemann_franz_300K_W_per_m_K": 9.0, "plasma_energy_eV": 1.8, "plasma_energy_by_axis_eV": {"a": 2.0, "c": 1.5}, "root_mean_square_fermi_speed_1e6_m_per_s": 0.32, "states_of_both_spins_at_fermi_level_per_eV_per_atom": 0.24, "electron_phonon_coupling_lambda": 0.25, "transport_electron_phonon_coupling": 0.26, "phonon_energy_below_which_half_of_the_transport_coupling_lies_meV": 12, "phonon_energy_below_which_half_of_the_resistivity_at_77K_lies_meV": 9.8}, "ground_state": {"method": "r²SCAN", "program": "dft", "energy_above_hull_meV_per_atom": 15, "magnetic_order": "none"}, "notes_on_the_results": {"notes": ["The ground state is a semimetal, whose bands overlap by under 0.5 eV, so the values depend strongly on where the functional puts the bands' edges. Two such crystals that we compared with measurements got only about a third of their measured resistivities.", "The values aren't for the structure given, but for the one to which it relaxes again in PBEsol without spin–orbit coupling, where its volume is 2.2% smaller.", "In μΩ cm, the resistivity is 1207 times the transport coupling, λ_tr, over the square of the plasma energy in eV, times 0.94 for how fully 300 K excites the phonons, and times 0.92 for the rest: the current favours the states that scatter least, and the bands change within kT of the Fermi level. The rise with temperature and the value at 77 K are by Ziman's formula, which at 77 K lay 10 to 80% above the full Boltzmann equation in our tests.", "A square wire 8 nm wide along a, the best of three directions at right angles, would have 116 μΩ cm, if its walls scatter every electron diffusely. That isn't converged, so it isn't among the values.", "The mean free path isn't scaled to the converged plasma energy, and its convergence with the mesh for the Fermi surface wasn't checked. With an eighth of the points on the mesh for the Fermi surface, the resistivity comes out within 1%, and changes by up to 7% along single directions, and the wire's differs by 27%. That is usually mostly the coarser mesh's own error, and no error bar. The full mesh's density of states is within 3% of the converged one. The phonons' own mesh wasn't refined. At q = (0.5, 0, 0.5) in the reciprocal axes of the cell that is given, where a distortion would double the primitive cell, the phonons are merely interpolated, so an instability there could be missed."]}, "run_times": {"this_property": ["PBEsol single point, 2 runs (8 atoms): 5 s (75 k-points) and 13 s (600 k-points) on 4 vCPUs (AMD EPYC).", "PBEsol relaxation (8 atoms, 245 k-points, 5 steps): 16 s on 4 vCPUs (AMD EPYC).", "PBEsol+SOC DFPT electron–phonon coupling with its ground state, Boltzmann resistivity and Eliashberg equations (8 atoms, 128 k-points, 16-point q-mesh, 3,456-point fine k- and q-mesh): 9.8 h on 60 vCPUs (Intel Xeon).", "Together these used 587 vCPU-hours."]}}